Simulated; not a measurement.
{"formula": "NiHfF6", "space_group": "Fm-3m", "property": "band gap and magnetic moments under pressure", "method": {"name": "r²SCAN+U (U = 2.4 eV on Ni), from cells of slightly less and more volume with the shape and atoms relaxed, at 0 K", "program": "dft", "known_error": "In our tests of r²SCAN on nine mostly stiff crystals without moments, the gap's dE/d ln V was on average 1.0 eV from the measured one and its dE/dP 7 meV per GPa, though a soft crystal's error per GPa can be many times that, and those tests say nothing of a magnet's slopes."}, "notes": ["The slopes leave out spin–orbit coupling, which can change them.", "The remaining notes are on the crystal's structure and ground state.", "In our tests on five chlorides and bromides, the gap in r²SCAN with a U was up to 1.5 eV too narrow. We have tested no fluoride, whose gap may be several eV too narrow.", "r²SCAN+U can choose the wrong magnetic order, or give one to a crystal that really has none."], "caution": "Some of these results are doubtful; see the notes after them.", "structure": {"cell": {"a": 7.986}, "sites": [["Ni", "4a", 0, 0, 0], ["Hf", "4b", 0.5, 0.5, 0.5], ["F", "24e", 0.2498, 0, 0]], "relaxed_in": "r²SCAN+U (U = 2.4 eV on Ni)", "starting_structure": "a calculated one from the Open Quantum Materials Database"}, "values": {"gap_slope_with_pressure_meV_per_GPa": 19.0, "gap_slope_with_log_volume_eV": -1.8, "least_direct_gap_slope_with_log_volume_eV": -1.81, "log_moment_slope_with_log_volume": -0.02, "hydrostatic_bulk_modulus_GPa": 94.5}, "ground_state": {"method": "r²SCAN+U", "program": "dft", "energy_above_hull_meV_per_atom": 19, "band_gap_eV": 5.58, "band_gap_with_spin_orbit_eV": 5.53, "magnetic_order": "antiferromagnetic"}, "notes_on_the_results": {"notes": ["With 2% less and more volume (steps of 0.02 in ln V), and the shape and atoms relaxed, in the same magnetic order, the pressure changes by +1.98 and −1.80 GPa, which is a bulk modulus of 94.5 GPa.", "The r²SCAN+U gap changes by +36 meV when squeezed and by −36 meV when stretched, so dE/d ln V is −1.80 eV and dE/dP is 19.0 meV per GPa.", "The least direct gap changes by +36 meV when squeezed and by −36 meV when stretched, so its dE/d ln V is −1.81 eV and its dE/dP is 19.1 meV per GPa.", "The integral of the spin density's size, which is 0.25 μB per atom, changes by +0.03% when squeezed and by −0.03% when stretched, so d ln m/d ln V is −0.02.", "Its elastic constants didn't settle whether the structure is mechanically stable, and these results are for it with its symmetry kept."]}, "run_times": {"this_property": ["r²SCAN+U relaxation in a fixed cell, 5 runs (16 atoms, 196 k-points, spin-polarised): from 13 s (2 steps) to 27 s (3 steps) on 16 vCPUs (AMD EPYC), summing to 95 s.", "r²SCAN+U single point with band energies, 3 runs (16 atoms, 196 k-points, bands at 29 k-points, spin-polarised): 9 to 15 s each on 16 vCPUs (AMD EPYC), summing to 36 s.", "Together these used 35 vCPU-minutes."]}}